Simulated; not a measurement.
{"formula": "Sr8PtIn2", "space_group": "C2/m", "property": "electric field gradients and quadrupole couplings", "method": {"name": "r²SCAN", "program": "dft", "known_error": "These runs use the DFT code's usual PAW data, as the ground state did."}, "notes": ["The gradients are for atoms at rest. Vzz is the tensor's principal value of largest size. A coupling is the size of eQVzz/h, for the isotope's tabulated quadrupole moment Q (Stone, IAEA, INDC(NDS)-0833, 2021). A site's number counts its element's sites in the structure's order.", "Spin–orbit coupling is left out, which can move the gradients at and beside Pt and In. In our tests it moved some heavy elements' by next to nothing, and Bi's in Bi₂Se₃ by over half.", "We haven't compared a gradient at Pt with measurement, so the known error doesn't cover it.", "The gradients are those of the magnetic state, whose order, uneven filling of the orbitals or slight distortion can give a site a gradient or an asymmetry that the structure's symmetry forbids. Where it makes a site's atoms differ, the largest is given. An NQR line leaves out the hyperfine field of that order, which would split it."], "caution": "Some of these results are doubtful; see the notes after them.", "values": {"sites": {"Sr1": {"Vzz_1e21_V_per_m2": -4.93, "asymmetry": 0.97, "isotope": "87Sr", "quadrupole_coupling_size_MHz": 36.4, "highest_NQR_line_MHz": 5.57}, "Sr2": {"Vzz_1e21_V_per_m2": -2.69, "asymmetry": 0.43, "isotope": "87Sr", "quadrupole_coupling_size_MHz": 19.8, "highest_NQR_line_MHz": 3.26}, "Sr3": {"Vzz_1e21_V_per_m2": 1.79, "asymmetry": 0.37, "isotope": "87Sr", "quadrupole_coupling_size_MHz": 13.2, "highest_NQR_line_MHz": 2.18}, "Sr4": {"Vzz_1e21_V_per_m2": -3.07, "asymmetry": 0.98, "isotope": "87Sr", "quadrupole_coupling_size_MHz": 22.6, "highest_NQR_line_MHz": 3.46}, "Pt": {"Vzz_1e21_V_per_m2": -8.76, "asymmetry": 0.84, "Vzz_axis": "along b"}, "In": {"Vzz_1e21_V_per_m2": -7.73, "asymmetry": 0.78, "isotope": "115In", "quadrupole_coupling_size_MHz": 144, "highest_NQR_line_MHz": 22.8}}}, "structure": {"cell": {"a": 20.127, "b": 5.765, "c": 7.705, "beta": 108.31}, "sites": [["Sr", "4i", 0.0931, 0, 0.4134], ["Sr", "4i", 0.1504, 0, 0.9524], ["Sr", "4i", 0.2884, 0, 0.7033], ["Sr", "4i", 0.4755, 0, 0.2025], ["Pt", "2a", 0, 0, 0], ["In", "4i", 0.3197, 0, 0.2923]], "relaxed_in": "r²SCAN", "starting_structure": "a calculated one from the Alexandria database"}, "ground_state": {"method": "r²SCAN", "program": "dft", "energy_above_hull_meV_per_atom": 63, "magnetic_order": "ferromagnetic", "kind_of_order_is_decided_in_this_method": false}, "notes_on_the_results": {"notes": ["By Löwdin's projections in the DFT code, Pt's d orbitals hold 9.16 electrons, and dxy + dx²−y² − (dxz + dyz)/2 − dz² is −0.02, with z along the axis of Vzz. These counts move charge from anions to cations, so they compare only between sites with like neighbours, and to about 0.03 electron. A positive imbalance makes Vzz more positive, but uneven p orbitals, which aren't counted, often outweigh it.", "The gradient at Pt is what is left of large parts that cancel.", "At Sr1, Sr2, Sr3, Sr4 and In, a coarser mesh of k-points may change the gradient by up to a quarter, or by 0.04 × 10²¹ V/m² where it is small.", "Where the asymmetry is near 1, Vzz's sign and axis say little.", "The remaining notes are on the crystal's structure and ground state.", "The magnetic order is undecided, since the lowest states are too close to rank with confidence. DFT often gives a metal weak moments that the real one lacks, so this one's may not be real."]}, "run_times": {"this_property": ["r²SCAN single point with electric field gradients (11 atoms, 480 k-points, spin-polarised): 4.0 min on 16 vCPUs (Intel Xeon).", "r²SCAN single point with electric field gradients on a coarser k-mesh as a check (11 atoms, 243 k-points, spin-polarised): 81 s on 16 vCPUs (Intel Xeon).", "r²SCAN single point (11 atoms, 243 k-points, spin-polarised): 77 s on 16 vCPUs (AMD EPYC).", "Together these used 1.8 vCPU-hours."]}}